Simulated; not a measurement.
{"formula": "HfTi2C3", "space_group": "Immm", "property": "electric field gradients and quadrupole couplings", "method": {"name": "r²SCAN", "program": "dft", "known_error": "In our tests on 74 crystals, 83 quadrupole couplings of various elements lay typically 10% from the measured ones, and within 25% four times in five, though small ones can be far off."}, "notes": ["The gradients are for atoms at rest. Vzz is the tensor's principal value of largest size. A coupling is the size of eQVzz/h, for the isotope's tabulated quadrupole moment Q (Stone, IAEA, INDC(NDS)-0833, 2021). A site's number counts its element's sites in the structure's order.", "Spin–orbit coupling is left out, which can move the gradients at and beside Hf. In our tests it moved some heavy elements' by next to nothing, and Bi's in Bi₂Se₃ by over half."], "caution": "Some of these results are doubtful; see the notes after them.", "values": {"sites": {"Hf": {"Vzz_1e21_V_per_m2": -4.62, "asymmetry": 0.48, "isotope": "177Hf", "quadrupole_coupling_size_MHz": 377, "highest_NQR_line_MHz": 78.8}, "Ti": {"Vzz_1e21_V_per_m2": 0.82, "asymmetry": 0.3, "Vzz_axis": "along b (towards a neighbouring C)", "isotope": "49Ti", "quadrupole_coupling_size_MHz": 4.89, "highest_NQR_line_MHz": 1.04}, "C1": {"Vzz_1e21_V_per_m2": -0.64, "asymmetry": 0.22}, "C2": {"Vzz_1e21_V_per_m2": 0.45, "asymmetry": 0.29}}}, "structure": {"cell": {"a": 3.142, "b": 4.451, "c": 9.411}, "sites": [["Hf", "2a", 0, 0, 0], ["Ti", "4i", 0, 0, 0.3326], ["C", "2d", 0.5, 0, 0.5], ["C", "4j", 0.5, 0, 0.173]], "relaxed_in": "r²SCAN", "starting_structure": "a calculated one from the Alexandria database"}, "ground_state": {"method": "r²SCAN", "program": "dft", "energy_above_hull_meV_per_atom": 49, "magnetic_order": "none"}, "notes_on_the_results": {"notes": ["At Hf, C1 and C2, a coarser mesh of k-points may change the gradient by up to a quarter, or by 0.04 × 10²¹ V/m² where it is small."]}, "run_times": {"this_property": ["r²SCAN single point with electric field gradients (6 atoms, 6,000 k-points): 11 s on 16 vCPUs (AMD EPYC).", "r²SCAN single point with electric field gradients (6 atoms, 3,000 k-points): 27 s on 4 vCPUs (AMD EPYC).", "Together these used 4.7 vCPU-minutes."]}}